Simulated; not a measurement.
{"formula": "Cu2GaBS4", "space_group": "I-4", "property": "Bader charges", "method": {"name": "r²SCAN, with Bader's analysis of the density", "program": "our DFT code", "known_error": "In our tests on over 100 crystals, our DFT code's and VASP's mean charges of an element differed by 0.01 e in the median, and by about 0.3 e at most, in perchlorates, where our DFT code's match a calculation with all the electrons."}, "notes": ["A Bader charge is not an oxidation state: in a salt it's usually smaller, and in an alloy it also counts how the atoms share the space.", "Our own script averages the atoms' charges, and gives any maximum of the density on a bond between two like atoms of a non-metal or metalloid to those atoms.", "The remaining notes are on the crystal's structure and ground state.", "r²SCAN puts Cu's and Ag's filled d levels too high, so such a compound's gap is typically 0.6 to 1.1 eV too narrow, and can close."], "values": {"mean_charges_e": {"Cu": 0.53, "Ga": 1.3, "B": 1.59, "S": -0.99}, "mean_basin_volumes_Å3": {"Cu": 13.4, "Ga": 12.1, "B": 4.0, "S": 21.8}}, "structure": {"cell": {"a": 5.138, "c": 9.849}, "sites": [["Cu", "2a", 0, 0, 0], ["Cu", "2c", 0, 0.5, 0.25], ["Ga", "2b", 0, 0, 0.5], ["B", "2d", 0, 0.5, 0.75], ["S", "8g", 0.2184, 0.2778, 0.8627]], "relaxed_in": "r²SCAN", "starting_structure": "a calculated one from the Open Quantum Materials Database"}, "ground_state": {"method": "r²SCAN", "program": "our DFT code", "energy_above_hull_meV_per_atom": 9, "magnetic_order": "none"}, "run_times": {"this_property": ["Our DFT code, r²SCAN single point with Bader charges (8 atoms, 300 k-points): 8 s on 4 vCPUs (AMD EPYC)."]}}